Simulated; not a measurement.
{"formula": "C5H10N2O7P2", "space_group": "P-1", "property": "relaxed structure and formation energy", "method": {"name": "r²SCAN+rVV10", "program": "dft", "known_error": "On molecular and organic crystals with hydrogen in our tests, none with a Hubbard U, it put 14 formation energies 0.1 eV per atom below their measured enthalpies, and made volumes 5% too small, on average. Its competing phases and elements may have used any of our builds. Put on one zero, their energies agreed within 0.13 meV per atom in nine of ten, but about one magnetic run in fifty ended in another state."}, "notes": ["The hull is built from a list of measured and predicted phases of these elements, in the same method. Most of those were relaxed by a learned potential and then loosely by DFT, which in a few left the potential's cell as it was.", "The formation energy leaves out zero-point energy, which matters with so much hydrogen, and in our tests those of compounds rich in N–H bonds lay 0.06 to 0.19 eV per atom below their measured enthalpies.", "The cohesive energy is relative to free atoms, and not to free molecules.", "An organic compound can lie far above the hull and still keep, since its bonds change only over high barriers.", "The groups are judged by their atoms' distances, and leave out bonds to metals.", "A label such as C1 counts that element's sites, in the structure's order.", "The formation energy is relative to graphite, H₂ molecules, black P (measured enthalpies usually start from red P or else from white P, which lies higher), O₂ molecules and N₂ molecules.", "Our list of phases has no other structure of this formula, so none was compared.", "In a crystal of molecules, the gap in r²SCAN+rVV10 was typically 35 to 45% narrower than by G₀W₀ in our tests."], "structure": {"cell": {"a": 8.105, "b": 8.303, "c": 8.529, "alpha": 115.55, "beta": 92.33, "gamma": 112.78}, "sites": [["C", "2i", 0.0983, 0.3641, 0.2197], ["C", "2i", 0.2136, 0.1347, 0.0055], ["C", "2i", 0.2273, 0.5893, 0.3254], ["C", "2i", 0.2743, 0.2052, 0.2893], ["C", "2i", 0.3061, 0.0342, 0.0207], ["H", "2i", 0.0137, 0.3251, 0.0947], ["H", "2i", 0.0083, 0.3261, 0.3024], ["H", "2i", 0.117, 0.4132, 0.8999], ["H", "2i", 0.1585, 0.1397, 0.8915], ["H", "2i", 0.2369, 0.5649, 0.5442], ["H", "2i", 0.2793, 0.2654, 0.4306], ["H", "2i", 0.3199, 0.9946, 0.5693], ["H", "2i", 0.3447, 0.9316, 0.9202], ["H", "2i", 0.4071, 0.0223, 0.2504], ["H", "2i", 0.4072, 0.4732, 0.8531], ["P", "2i", 0.0745, 0.7127, 0.357], ["P", "2i", 0.4057, 0.6679, 0.2101], ["O", "2i", 0.0112, 0.6988, 0.1732], ["O", "2i", 0.0838, 0.3887, 0.5828], ["O", "2i", 0.194, 0.9385, 0.4844], ["O", "2i", 0.3159, 0.5612, 0.0109], ["O", "2i", 0.322, 0.6471, 0.499], ["O", "2i", 0.4545, 0.4058, 0.7494], ["O", "2i", 0.5008, 0.1068, 0.7027], ["N", "2i", 0.194, 0.2393, 0.1746], ["N", "2i", 0.3426, 0.0812, 0.1975]], "relaxed_in": "r²SCAN+rVV10", "before_relaxation": {"source": "a measured one from the Crystallography Open Database", "space_group": "P-1", "cell": {"a": 8.182, "b": 8.422, "c": 8.604, "alpha": 116.07, "beta": 92.78, "gamma": 112.42}, "sites": [["C", "2i", 0.0969, 0.3669, 0.2342], ["C", "2i", 0.2099, 0.1468, 0.0146], ["C", "2i", 0.2327, 0.5909, 0.329], ["C", "2i", 0.2708, 0.1958, 0.2888], ["C", "2i", 0.2955, 0.039, 0.0164], ["H", "2i", 0.0151, 0.333, 0.1272], ["H", "2i", 0.0232, 0.3422, 0.3135], ["H", "2i", 0.0952, 0.4065, 0.8775], ["H", "2i", 0.1726, 0.1577, 0.9174], ["H", "2i", 0.2502, 0.5674, 0.5362], ["H", "2i", 0.279, 0.2412, 0.4103], ["H", "2i", 0.2977, 0.9462, 0.5367], ["H", "2i", 0.3205, 0.9538, 0.9184], ["H", "2i", 0.4001, 0.0328, 0.2253], ["H", "2i", 0.4163, 0.4512, 0.8415], ["P", "2i", 0.077, 0.7088, 0.3562], ["P", "2i", 0.4071, 0.6622, 0.2112], ["O", "2i", 0.0122, 0.6769, 0.1675], ["O", "2i", 0.077, 0.3726, 0.571], ["O", "2i", 0.2035, 0.932, 0.4824], ["O", "2i", 0.3193, 0.568, 0.015], ["O", "2i", 0.3186, 0.643, 0.5062], ["O", "2i", 0.4605, 0.4186, 0.7559], ["O", "2i", 0.4935, 0.1128, 0.7015], ["N", "2i", 0.1883, 0.2377, 0.1837], ["N", "2i", 0.3384, 0.0779, 0.188]]}}, "values": {"formation_energy_eV_per_atom": -0.849, "energy_above_hull_meV_per_atom": 211, "cohesive_energy_eV_per_atom": 4.64, "band_gap_eV": 4.94, "gap_is_direct": false, "least_direct_gap_eV": 4.98, "density_g_per_cm3": 1.95, "volume_Å3_per_atom": 8.89, "magnetic_order": "none", "covalent_groups_of_non_metals_per_formula_unit": {"C5H10N2O7P2": 1}, "dimensions_of_bonding": 0, "is_polar": false, "nearest_neighbours_Å": {"H–O": 0.99, "H–N": 1.04, "C–H": 1.08, "C–N": 1.33, "C–O": 1.42, "P–O": 1.49}, "neighbours": {"C1": "2 H at 1.09 Å (109° apart), 1 N at 1.46 Å and 1 C at 1.54 Å (N–C–C 114°)", "C2 and C5": "1 H at 1.08 Å, 1 C at 1.36 Å and 1 N at 1.37 to 1.38 Å (C–C–N 107°)", "C3": "1 O at 1.42 Å, 1 C at 1.54 Å (O–C–C 112°) and 2 P at 1.85 Å", "C4": "1 H at 1.08 Å and 2 N at 1.33 and 1.34 Å (N–C–N 108°)", "H1, H2, H4, H6 and H8": "1 C at 1.08 to 1.09 Å", "H3, H5 and H10": "1 O at 0.99 to 1.02 Å, facing 1 O at 1.53 to 1.68 Å (O–H···O 169 to 175°)", "H7": "1 O at 1.03 Å, facing 1 O at 1.49 Å (O–H···O 171°)", "H9": "1 N at 1.04 Å, facing 1 O at 1.68 Å (N–H···O 170°)", "P1 and P2": "3 O at 1.49 to 1.57 Å and 1 C at 1.85 Å", "O1, O3 and O6": "1 H at 1.00 to 1.03 Å and 1 P at 1.54 to 1.57 Å", "O2 and O4": "1 P at 1.49 to 1.52 Å", "O5": "1 H at 0.99 Å and 1 C at 1.42 Å", "O7": "1 H at 1.49 Å (bonded to another atom) and 1 P at 1.51 Å", "N1": "3 C (1 at 1.34, 1 at 1.38 and 1 at 1.46 Å)", "N2": "1 H at 1.04 Å and 2 C at 1.33 and 1.37 Å (C–N–C 110°)"}, "lowest_mixture_of_other_formulas": [{"formula": "NH4H2PO4", "space_group": "Fdd2", "share_of_atoms": 0.462, "formation_energy_eV_per_atom": -1.296, "structure_is_from": "the Materials Project"}, {"formula": "(NH4)4P4O12", "space_group": "Cmce", "share_of_atoms": 0.346, "formation_energy_eV_per_atom": -1.334, "structure_is_from": "the Materials Project"}, {"formula": "C", "share_of_atoms": 0.192}], "energy_above_that_mixture_meV_per_atom": 211}, "measured": ["Measured at 298 K: a = 8.182 Å, b = 8.422 Å, c = 8.604 Å, α = 116.07°, β = 92.78° and γ = 112.42° (Chernyshev et al., Acta Crystallographica C, 2013; COD 2018811). The relaxed volume is 2.7% smaller. In the measured cell, the relaxed fractional coordinates put every atom but H within 0.18 Å of its measured place, and every H within 0.34 Å. A measured place of H is often rough, above all where it was found with X-rays, which hardly see H and put it too near the atom that it is bonded to.", "Measured: volume 9.14 Å³/atom (298 K, diffraction)."], "notes_on_the_results": {"notes": ["DFT reaches this structure both by itself and after a learned potential has taken the relaxation's first steps. No distortion of lower symmetry was looked for, except any that an order of spins or orbitals brings, so the crystal may be unstable against one.", "The strongest bonds, judged by their lengths, form separate C₅H₁₀P₂O₇N₂ groups, and the shortest contact between those is H–O at 1.49 Å. Between atoms other than H it is O–O at 2.51 Å.", "The relaxed crystal is itself among the listed phases, and the Materials Project or the COD lists a sample in its space group.", "No moments survive from a start with parallel spins.", "The band gap is indirect, from Γ to the zone-boundary point k = (0, 0, 0.5). The least direct gap lies at a point near k = (0.03, 0.1, 0.17). Here k is in the reciprocal axes of the conventional cell."]}, "run_times": {"relaxation_and_ground_state": ["The learned potential PET-MAD, first guess at the structure, which DFT may not use (52 atoms): 26 s on 4 vCPUs (Intel Xeon).", "r²SCAN+rVV10 single point, 2 runs (52 atoms, 3×3×3 k-mesh, spin-polarised): 13 s each on 16 vCPUs (Intel Xeon).", "r²SCAN+rVV10 relaxation, 4 runs (52 atoms): from 17 s (3×3×3 k-mesh, 12 steps) to 34 s (3×3×3 k-mesh, 14 steps) on 16 vCPUs, summing to 95 s.", "r²SCAN+rVV10 single point with band energies, 2 runs (52 atoms, 3×3×3 k-mesh): 13 s (bands at 30 k-points) and 29 s (bands at 119 k-points) on 16 vCPUs.", "Together these used 45 vCPU-minutes."]}}